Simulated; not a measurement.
{"formula": "Ca4SiN4", "space_group": "P2_1/c", "property": "point defect", "of": {"defect": "N on Si's site"}, "method": {"name": "HSE06 supercell at one k-point, with the atoms held where r²SCAN left them after a search in PBEsol, and corrected for its size", "program": "VASP 6.6.1, with our DFT code for the band gap and the permittivities, and pydefect 0.10.1 for the correction"}, "notes": ["Charges from +1 to −1 were calculated, in a supercell of 72 atoms whose images lie 10.9 Å apart. There, at one mean-value k-point, away from Γ, VASP relaxed 13 defect structures with PBEsol, and then, with r²SCAN, the best at each charge that the defect held. A relaxation stops, often at its first step in the second functional, once it is predicted to gain under 4 meV more in the first or 8 meV in the second, and that gain is counted. One that runs out of steps may have up to 50 meV left. The size correction (after Kumagai and Oba) uses a static permittivity of 13.2 to 17.7 by axis.", "Only the nearest neighbours are listed, so longer bonds may be left out.", "The remaining notes are on the crystal's structure and ground state.", "The gap in r²SCAN is typically 20 to 30% too narrow, by our tests."], "caution": "Some of these results are doubtful; see the notes after them.", "structure": {"cell": {"a": 9.138, "b": 5.958, "c": 10.952, "beta": 116.29}, "sites": [["Ca", "4e", 0.0459, 0.0805, 0.3787], ["Ca", "4e", 0.149, 0.0776, 0.154], ["Ca", "4e", 0.3548, 0.6514, 0.2317], ["Ca", "4e", 0.4194, 0.244, 0.4563], ["Si", "4e", 0.233, 0.6464, 0.4516], ["N", "4e", 0.0941, 0.7458, 0.5114], ["N", "4e", 0.1626, 0.0684, 0.8256], ["N", "4e", 0.3001, 0.621, 0.8885], ["N", "4e", 0.3984, 0.5306, 0.6047]], "relaxed_in": "r²SCAN", "starting_structure": "a measured one from the Crystallography Open Database"}, "values": {"host_band_gap_eV": 2.46, "stable_charges": null, "transition_levels": [{"charges": "+1/0", "above_valence_band_eV": null, "below_conduction_band_eV": null}]}, "ground_state": {"method": "r²SCAN", "program": "our DFT code", "energy_above_hull_meV_per_atom": 0, "magnetic_order": "none"}, "notes_on_the_results": {"notes": ["VASP then ran HSE06 on four of the defect's structures and on the perfect cell, with the atoms held. Those are the states that were stable in r²SCAN or might become so, and the hybrid hasn't tested any other charge. The valence-band top is the perfect cell's highest level, moved by r²SCAN's step from its k-point to the true top, and the gap of 2.5 eV is HSE06's by our DFT code.", "The study in r²SCAN has these doubts. At a charge of 0 the electron is loosely trapped. In our tests such ones came out up to 1.1 eV deeper than in HSE06, so that charge's energy and levels aren't settled. A separate search, for the crystal's doping limits, found this defect lower, with a formation energy at the valence-band top of 2.46 eV at a charge of +2, 7.06 eV at −1 and 9.48 eV at −2. So which charges are stable isn't settled, nor is any level or energy that this undercuts. The hybrid ran only on its structures, so a level beside a charge of +2, −1 and −2 isn't settled here either.", "As the Fermi level rises through the gap, the defect's charge seems to go from +1 to 0. (+1/0) isn't settled: at a charge of 0, the study in r²SCAN, with self-interaction taken out, traps its electron, and the hybrid binds it less than that study does, and by under 0.6 eV if at all, on a structure from that study. Whatever that state's energy, the charges +1 and −1 cross 2.36 eV above the valence-band top and 0.10 eV below the conduction-band bottom, so the donor level is at least that deep. It isn't known whether the defect can turn negative.", "Counting from the valence-band top, the study from r²SCAN's energies, in the same gap, has (+1/0) at 1.72 eV. That study's energy at a charge of 0 isn't plain r²SCAN's, whose self-interaction tends to spread a carrier. The trapped electron's energy is taken from its orbital, as calculated in the same structure without that carrier. Not all of that study's levels are settled.", "At a charge of +1, it has 3 N at 1.36 Å, where Si had 4 N at 1.77 to 1.82 Å (of which 1 N is now 2.92 Å away), and lies 0.6 Å off the site.", "At a charge of +1, HSE06 leaves a force of 0.8 eV/Å, net of any in the perfect cell, on an atom, so that state might gain up to some tenths of an eV by relaxing. With self-interaction taken out, the study in r²SCAN traps an electron 0.74 eV from the conduction-band bottom, at a charge of 0. Methods can differ by half an eV or more on such a carrier, even on one structure.", "These further numbers aren't settled. A state at a charge of 0 isn't counted, since a carrier is bound less than in r²SCAN with its self-interaction taken out. If it is counted, then by HSE06's own states, at +1, 0 and −1, (+1/0) lies 0.28 eV below the conduction-band bottom.", "No starting structure put a second electron into the first one's distortion, so a state with two may lie lower than any here, which would deepen its level or add one.", "HSE06 often makes so wide a gap too narrow, by a few tenths of an eV or, in the widest, by over 2 eV, so levels may lie further from one edge or both than is given, and one just inside the true gap may be missed.", "The remaining notes are on the crystal's structure and ground state.", "Learned potentials relaxed some other structures of this formula and put them higher, and DFT didn't calculate them, so one may still be lower."], "on_the_method": {"known_error": "This sort of defect wasn't checked systematically, but donors' levels deeper than 0.1 eV were 0.3 eV from measured ones on average, and anion vacancies' 0.5 eV."}}, "run_times": {"this_property": ["Our DFT code, r²SCAN single point (36 atoms, 24 k-points): 13 s on 4 vCPUs (Intel Xeon 6975P-C).", "Our DFT code, HSE06 single point (36 atoms, 24 k-points): 2.1 min on 32 vCPUs (AMD EPYC).", "Our DFT code, r²SCAN single point with band energies (36 atoms, 50 k-points, bands at 4 k-points): 9 s on 16 vCPUs (AMD EPYC).", "Our DFT code, r²SCAN DFPT Γ-point phonons, permittivity and Born charges with their ground state (36 atoms, 36 k-points, further k-points of its own for the field's response): 1.9 min on 16 vCPUs (AMD EPYC).", "pydefect, finite-size charge corrections, 21 runs: 2 to 3 s each on 4 vCPUs, summing to 45 s.", "Its runs, timed or not, include those on the perfect crystal, and the semilocal search for the defect's structures."]}}